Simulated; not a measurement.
{"fragment": "Rh(acac)3", "formula": "RhC15H21O6", "covered_by": "CO*, 6 in the cell, or 3.8 a nm²", "abbreviations": {"acac": "acetylacetonate, C5H7O2"}, "face": "Rh(111)", "about": "Part of a network of reactions for the thermal atomic layer deposition of Rh on itself. The slab was cut from the crystal at rev-vdW-DF2's lattice (a = 3.811 Å), and is 6.6 Å thick, with its lowest 50% of atoms held. In rev-vdW-DF2's tests of this slab with Cl, CO and an adatom, a finer k-mesh than the energies' moved an energy of adsorption by up to 0.01 eV (0.6%), a wider cell (where the site was the same) by 0.04 eV (2.1%), and more held layers by 0.06 eV (3.0%), where the percentages are of those energies' mean size. The clean slab has no moment in rev-vdW-DF2, but r²SCAN+rVV10 has a magnetic state that is 3 meV an atom lower, which isn't used.", "method": "Plane-wave PAW DFT in our DFT code. rev-vdW-DF2 made the structures and vibrations, from starts that learned potentials proposed, and r²SCAN+rVV10, optB88-vdW and RPBE are single points on those structures. optB88-vdW is close kin to rev-vdW-DF2, so their agreement shows little. RPBE has no dispersion, so it binds large fragments too weakly, to the slab and to each other. A star marks what is adsorbed. Energies are electronic, with no zero-point energy unless they say so. PET-MAD ran with D3 dispersion. The slab is Rh100, with its lowest 50 atoms held, in a cell of 1.57 nm² by 30 Å, with a dipole correction. Its k-mesh is 2×2 shifted for structures and 3×3 for energies, which are extrapolated from a Gaussian smearing of 0.2 eV. Each energy had a search for lower electronic states. rev-vdW-DF2's also tested for a magnet, and the other methods have spin only where it found one. In a bond or a structure the slab's atoms are marked (s) and the layer's (l), and z is from the slab's highest atom under the layer alone. Atoms count as bonded within 1.22 times the sum of their covalent radii plus 0.1 Å, and hollows of different stacking aren't told apart. Wavenumbers are with the slab held still, so by the reduced mass the stretch of a bond to one of its atoms is too low, by up to about half where that atom is much the lighter. The layer is held still too, so the stretch of a heavy atom's bond to one of its light atoms can be several times too low. The layer's copies are spectators, and whatever the equation names is added to them. Every structure has that same count, which stay whole on the slab but are arranged anew, and its energy is taken against the layer alone, as its own search arranged it, which needn't be the lowest way. What is added can squeeze the spectators into the rest of a small cell, which can cost more than on a wide face at this coverage. Only a metal atom that is added, bare or in a complex, may bond to spectators, and not if one of its ligands is their like. Any other bond to one counts as another species, and so as another step. Whether such a layer would form, or last at a process's temperature, isn't tested here.", "the_layer_alone_in_rev-vdW-DF2": {"copies_by_their_bonds": {"C to 3 Rh": 6}}, "known_errors": ["Against 9 binding energies of H, O and small molecules on Ru, Rh and Ir, derived from measurements, the mean absolute error was 0.33 eV (29% of the mean size) in rev-vdW-DF2, 0.49 (43%) in r²SCAN+rVV10, 0.33 (29%) in optB88-vdW and 0.29 (25%) in RPBE. In rev-vdW-DF2, all of them were too strong. RPBE's error is mostly that of NH₃ and two alkanes, which it binds too weakly or not at all. In rev-vdW-DF2, 7 differences between them of over 0.2 eV (0.61 on average) were 25% off, and 100% had the right sign. So rev-vdW-DF2 missed our pass mark (0.2 eV and 25%, with differences under 50% off and 85% right in sign). Trends between faces are barely tested. No measured case had a halogen, a precursor or a large ligand, or was on Mo or a compound.", "In all 26 whole reactions that were checked against tabulated enthalpies (of metal halides, carbonyls and RuO₄), all four methods put the way from the gaseous precursor to the film too far uphill, by a mean 1.6 to 1.9 eV a molecule (47% to 57% of the mean size). Their spread doesn't show this error, and how it's shared among the steps is unknown.", "That check is of clean faces. Among spectators only two values were checked, water's binding among O on Ru and CO's barrier to burning among O on Rh (with 0.44 of a layer, against the measured 0.5), and the mean absolute error was 0.18 eV (20% of the mean size) in rev-vdW-DF2, 0.33 (37%) in r²SCAN+rVV10, 0.18 (21%) in optB88-vdW and 0.27 (30%) in RPBE. These are too few for a pass.", "A lower arrangement may exist. A fragment that is no step's reactant has seldom had such a start.", "Of 161 random states and tops on covered faces, a search twice as long from another seed found one lower by over 0.1 eV for 29 (18%), by 1.12 eV at most, and only a higher one for 25. It found one for 1 of the 2 that had none.", "In 14 random cases with no spin in the narrower cells, VASP's r²SCAN+rVV10 gave the saddles' heights over their two ends within 0.008 eV of this program's on average (1.0% of their mean size), and 0.04 eV at worst."], "search": "The learned potential PET-MAD relaxed 56 starts, and then 32 changes to the lowest. The starts brought the free molecule down onto the layer or into a hole in it, or took its poses from the clean face, so a lower form may lie behind a barrier. Another learned potential relaxed the lowest again. DFT relaxed 5 of the proposed structures.", "reaction": "Rh(acac)3(g) → Rh(acac)3*", "its_energy_eV": {"covered": {"rev-vdW-DF2": -2.97, "r²SCAN+rVV10": -3.87, "optB88-vdW": -3.15, "RPBE": 1.65, "range": "5.52 eV, 190% of their mean size (0.90 eV without RPBE)", "signs": "differ, but only by RPBE's"}, "clean": {"rev-vdW-DF2": -2.44, "r²SCAN+rVV10": -3.27, "optB88-vdW": -2.52, "RPBE": 1.55}}, "rise_from_the_clean_face_eV": {"rev-vdW-DF2": -0.53, "r²SCAN+rVV10": -0.59, "optB88-vdW": -0.63, "RPBE": 0.1, "range": "0.73 eV, 158% of their mean size (0.10 eV without RPBE)", "signs": "differ, but only by RPBE's"}, "in_rev-vdW-DF2": {"bonded": "C to 1 Rh (×5); O to 1 Rh (×3)", "bonded_on_the_clean_face": "C to 1 Rh (×5); O to 1 Rh (×3)", "bonds_to_the_slab_Å": {"C8–Rh(s)": [2.19], "C10–Rh(s)": [2.18], "O15–Rh(s)": [2.02], "C34–Rh(s)": [2.17], "O35–Rh(s)": [2.06], "C36–Rh(s)": [2.17], "C38–Rh(s)": [2.23], "O43–Rh(s)": [2.17]}, "own_bonds_Å": {"C2–C6": 1.5, "Rh1–O7": 2.03, "C6–O7": 1.27, "C6–C8": 1.46, "C8–C10": 1.49, "C10–C11": 1.51, "Rh1–O15": 2.08, "C10–O15": 1.4, "C16–C20": 1.51, "Rh1–O21": 2.0, "C20–O21": 1.29, "C20–C22": 1.4, "C22–C24": 1.41, "C24–C25": 1.5, "Rh1–O29": 2.0, "C24–O29": 1.28, "C30–C34": 1.51, "Rh1–O35": 2.05, "C34–O35": 1.4, "C34–C36": 1.47, "C36–C38": 1.44, "C38–C39": 1.51, "Rh1–O43": 2.07, "C38–O43": 1.38}, "bader_charge_e": -0.34, "bader_charges_e": {"Rh1": 1.37, "C2": 0.01, "C6": 0.8, "O7": -1.04, "C8": -0.12, "C10": 0.42, "C11": 0.02, "O15": -0.95, "C16": 0.02, "C20": 0.71, "O21": -1.04, "C22": -0.04, "C24": 0.75, "C25": 0.02, "O29": -1.03, "C30": 0.02, "C34": 0.43, "O35": -0.96, "C36": -0.07, "C38": 0.48, "C39": 0.02, "O43": -0.98}, "work_function_eV": {"the_layer_alone": 6.52, "with_it": 4.71}, "wavenumbers_cm-1": "28 46 57 69 77 81 93 98 104 107 111 119 164 165 182 188 190 194 212 221 234 238 251 252 257 263 264 267 278 297 314 324 334 372 381 392 427 431 433 456 463 478 511 538 542 555 587 594 626 637 649 654 671 688 774 797 801 819 823 889 906 925 928 934 941 976 980 985 992 998 1001 1004 1014 1015 1019 1046 1061 1141 1157 1168 1182 1187 1226 1258 1312 1336 1342 1343 1345 1346 1350 1377 1384 1391 1394 1407 1410 1411 1413 1415 1420 1422 1426 1427 1448 1471 1504 1539 2832 2889 2906 2927 2935 2935 2952 2956 2984 2997 3005 3008 3022 3034 3040 3048 3049 3057 3058 3060 3114", "to_the_nearest_spectators_Å": ["H13–O(l) 2.38", "H31–O(l) 2.46", "H31–O(l) 2.50"], "structure_Å": "Rh1 0.00 0.00 3.07; C2 -3.95 1.27 3.53; H3 -4.56 2.10 3.14; H4 -4.06 1.20 4.62; H5 -4.34 0.33 3.10; C6 -2.50 1.40 3.17; O7 -1.68 0.77 3.90; C8 -2.11 2.30 2.09; H9 -2.80 3.16 2.14; C10 -0.69 2.76 2.01; C11 -0.22 3.78 3.02; H12 0.80 4.13 2.79; H13 -0.89 4.64 3.08; H14 -0.18 3.28 4.01; O15 0.22 1.70 1.90; C16 0.41 -2.82 6.24; H17 1.12 -2.92 7.07; H18 0.46 -3.72 5.61; H19 -0.62 -2.78 6.65; C20 0.67 -1.60 5.41; O21 -0.13 -1.49 4.40; C22 1.70 -0.72 5.75; H23 2.31 -0.99 6.61; C24 2.01 0.49 5.11; C25 3.18 1.31 5.58; H26 2.97 2.38 5.45; H27 3.43 1.09 6.62; H28 4.05 1.07 4.95; O29 1.39 0.99 4.11; C30 -2.55 -2.75 3.04; H31 -2.65 -3.83 3.15; H32 -2.28 -2.32 4.02; H33 -3.53 -2.33 2.74; C34 -1.48 -2.38 2.05; O35 -1.36 -0.99 1.90; C36 -0.19 -3.09 2.12; H37 -0.25 -4.10 2.55; C38 1.13 -2.51 2.12; C39 2.27 -3.28 2.74; H40 2.10 -4.36 2.76; H41 3.24 -3.07 2.23; H42 2.42 -2.91 3.78; O43 1.41 -1.16 2.09; Rh(s) -2.31 1.53 0.05; Rh(s) -0.84 3.77 0.08; Rh(s) 0.51 1.51 -0.10; Rh(s) -2.16 -3.06 0.10; Rh(s) -0.91 -0.76 -0.10; Rh(s) 0.52 -3.16 0.08; Rh(s) 1.83 -0.81 -0.01; O(l) -1.17 6.95 2.62; O(l) -4.91 -4.66 2.62; O(l) -2.02 -6.20 2.65"}, "run_times": ["a search for a fragment's layers with the learned potential PET-MAD (162 atoms): 3,281 s on 16 vCPUs (AMD EPYC).", "anneals by molecular dynamics, and relaxations with a learned potential, and not DFT (112 atoms): 115 s on one shared H100.", "relaxations with a learned potential, and not DFT, 2 runs (112 to 155 atoms): 1 to 3 s each on one shared H100.", "rev-vdW-DF2 relaxation of a slab in our DFT code, 9 runs (112 to 155 atoms): 135 to 1,900 s each on 16 vCPUs (AMD EPYC, Intel Xeon).", "rev-vdW-DF2 single point on a slab in our DFT code, with a search for lower electronic states, 2 runs (112 atoms): 110 to 892 s each on 16 vCPUs (AMD EPYC).", "a search for a fragment's poses with the learned potential PET-MAD (143 atoms): 920 s on 16 vCPUs (AMD EPYC).", "a search for a fragment's poses among spectators with the learned potential PET-MAD (155 atoms): 1,740 s on 16 vCPUs (Intel Xeon).", "a run of our DFT code that needed more memory, 2 runs (112 to 155 atoms): 1,167 to 3,245 s each on 16 vCPUs (Intel Xeon).", "rev-vdW-DF2 single point on a slab in our DFT code, with a search for lower electronic states, 2 runs (112 to 155 atoms): 709 to 1,454 s each on 32 vCPUs (AMD EPYC, Intel Xeon).", "r²SCAN+rVV10 single point on a slab in our DFT code, with a search for lower electronic states, 2 runs (112 to 155 atoms): 790 to 1,061 s each on 16 vCPUs (AMD EPYC, Intel Xeon).", "optB88-vdW single point on a slab in our DFT code, with a search for lower electronic states, 2 runs (112 to 155 atoms): 353 to 535 s each on 16 vCPUs (Intel Xeon).", "RPBE single point on a slab in our DFT code, with a search for lower electronic states, 2 runs (112 to 155 atoms): 120 to 170 s each on 16 vCPUs (AMD EPYC).", "rev-vdW-DF2 force constants of an adsorbate by finite differences in our DFT code, 8 runs (155 atoms): 1,796 to 4,313 s each on 16 vCPUs (AMD EPYC, Intel Xeon)."]}